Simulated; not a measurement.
{"formula": "As5Te7I", "space_group": "Cm", "property": "electric field gradients and quadrupole couplings", "method": {"name": "r²SCAN+rVV10", "program": "dft", "known_error": "In our tests on 74 crystals, 83 quadrupole couplings of various elements lay typically 10% from the measured ones, and within 25% four times in five, though small ones can be far off."}, "notes": ["The gradients are for atoms at rest. Vzz is the tensor's principal value of largest size. A coupling is the size of eQVzz/h, for the isotope's tabulated quadrupole moment Q (Stone, IAEA, INDC(NDS)-0833, 2021). A site's number counts its element's sites in the structure's order.", "Spin–orbit coupling is left out, which can move the gradients at and beside Te and I. In our tests it moved some heavy elements' by next to nothing, and Bi's in Bi₂Se₃ by over half."], "caution": "Some of these results are doubtful; see the notes after them.", "values": {"sites": {"As1": {"Vzz_1e21_V_per_m2": -9.61, "asymmetry": 0.1, "isotope": "75As", "quadrupole_coupling_size_MHz": 72.2, "highest_NQR_line_MHz": 36.2}, "As2": {"Vzz_1e21_V_per_m2": -13.5, "asymmetry": 0.02, "isotope": "75As", "quadrupole_coupling_size_MHz": 102, "highest_NQR_line_MHz": 50.8}, "As3": {"Vzz_1e21_V_per_m2": 11.9, "asymmetry": 0.82, "isotope": "75As", "quadrupole_coupling_size_MHz": 89.5, "highest_NQR_line_MHz": 49.5}, "As4": {"Vzz_1e21_V_per_m2": 4.37, "asymmetry": 0.97, "isotope": "75As", "quadrupole_coupling_size_MHz": 32.9, "highest_NQR_line_MHz": 18.9}, "As5": {"Vzz_1e21_V_per_m2": 3.57, "asymmetry": 0.31, "isotope": "75As", "quadrupole_coupling_size_MHz": 26.8, "highest_NQR_line_MHz": 13.6}, "Te1": {"Vzz_1e21_V_per_m2": 18.2, "asymmetry": 0.12}, "Te2": {"Vzz_1e21_V_per_m2": 31.1, "asymmetry": 0.21}, "Te3": {"Vzz_1e21_V_per_m2": -45.0, "asymmetry": 0.43}, "Te4": {"Vzz_1e21_V_per_m2": -51.0, "asymmetry": 0.4}, "Te5": {"Vzz_1e21_V_per_m2": -56.6, "asymmetry": 0.37}, "Te6": {"Vzz_1e21_V_per_m2": 39.4, "asymmetry": 0.35}, "Te7": {"Vzz_1e21_V_per_m2": 6.6, "asymmetry": 0.33}, "I": {"Vzz_1e21_V_per_m2": 69.4, "asymmetry": 0.31, "Vzz_axis": "towards a neighbouring As", "isotope": "127I", "quadrupole_coupling_size_MHz": 1155, "highest_NQR_line_MHz": 340}}}, "structure": {"cell": {"a": 14.602, "b": 3.984, "c": 14.404, "beta": 109.48}, "sites": [["As", "2a", 0, 0, 0], ["As", "2a", 0.0383, 0, 0.6251], ["As", "2a", 0.302, 0, 0.7435], ["As", "2a", 0.3541, 0, 0.4149], ["As", "2a", 0.6852, 0, 0.2019], ["Te", "2a", 0.1586, 0, 0.3325], ["Te", "2a", 0.1926, 0, 0.0582], ["Te", "2a", 0.4688, 0, 0.1126], ["Te", "2a", 0.5749, 0, 0.5161], ["Te", "2a", 0.7642, 0, 0.8511], ["Te", "2a", 0.8462, 0, 0.5616], ["Te", "2a", 0.8826, 0, 0.2886], ["I", "2a", 0.4969, 0, 0.8095]], "relaxed_in": "r²SCAN+rVV10", "starting_structure": "a calculated one from the Materials Project"}, "ground_state": {"method": "r²SCAN+rVV10", "program": "dft", "energy_above_hull_meV_per_atom": 29, "magnetic_order": "none"}, "notes_on_the_results": {"notes": ["By Löwdin's projections, I's p orbital along the axis of Vzz holds 1.36 electrons, and the two across it 1.84 each on average. These counts move charge from anions to cations, so they compare only between sites with like neighbours, and to about 0.03 electron. In our tests such counts followed large changes of a gradient, but not always those of about 10%.", "Where the asymmetry is near 1, Vzz's sign and axis say little.", "The remaining notes are on the crystal's structure and ground state.", "Another structure of this formula, one from the Materials Project in space group Cm too but with its atoms arranged differently, lies 16 meV per atom below the crystal.", "In r²SCAN+rVV10, a gap as narrow as this crystal's is often half the real one, or less."]}, "run_times": {"this_property": ["r²SCAN+rVV10 single point with electric field gradients (13 atoms, 135 k-points): 24 s on 16 vCPUs (AMD EPYC).", "r²SCAN+rVV10 single point (13 atoms, 135 k-points): 42 s on 16 vCPUs (AMD EPYC).", "Together these used 18 vCPU-minutes."]}}